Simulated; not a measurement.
{"formula": "Y5Sc", "space_group": "P-62m", "property": "relaxed structure and formation energy", "method": {"name": "r²SCAN", "program": "dft", "known_error": "On alloys and other crystals with few anions or none in our tests, it missed measured formation enthalpies by 0.05 eV per atom and volumes by 1.5% on average. Its competing phases and elements may have used one too. Put on one zero, their energies agreed within 0.13 meV per atom in nine of ten, but about one magnetic run in fifty ended in another state."}, "notes": ["A learned potential took the relaxation's first steps, and DFT finished it. No distortion of lower symmetry was looked for, except any that an order of spins or orbitals brings, so the crystal may be unstable against one.", "The hull is built from a list of measured and predicted phases of these elements, in the same method. Most of those were relaxed by a learned potential and then loosely by DFT, which in a few left the potential's cell as it was.", "In our tests the cohesive energies of 22 transition metals missed by 0.4 eV per atom on average, and a compound carries its elements' errors in proportion.", "The states at the Fermi level are averaged over about 0.1 eV.", "A label such as Y1 counts that element's sites, in the structure's order.", "The formation energy is relative to hcp Y (ferromagnetic in r²SCAN, unlike the real metal; the moments lower that metal by about 40 meV per Y atom) and hcp Sc (ferromagnetic in r²SCAN, unlike the real metal; the moments lower that metal by about 40 meV per Sc atom).", "Our list of phases has no other structure of this formula, so none was compared.", "r²SCAN can give a metal moments that are too large, or that the real one lacks, and can choose the wrong order."], "structure": {"cell": {"a": 6.211, "c": 5.779}, "sites": [["Y", "2c", "1/3", "2/3", 0], ["Y", "3g", 0.3235, 0, 0.5], ["Sc", "1a", 0, 0, 0]], "relaxed_in": "r²SCAN", "before_relaxation": {"source": "a calculated one from the Open Quantum Materials Database", "space_group": "P-62m", "cell": {"a": 6.204, "c": 5.576}, "sites": [["Y", "2c", "1/3", "2/3", 0], ["Y", "3g", 0.3261, 0, 0.5], ["Sc", "1a", 0, 0, 0]]}}, "values": {"formation_energy_eV_per_atom": 0.02, "energy_above_hull_meV_per_atom": 20, "cohesive_energy_eV_per_atom": 4.09, "band_gap_eV": 0.0, "states_at_fermi_level_per_eV_per_atom": 0.76, "unenhanced_sommerfeld_coefficient_mJ_per_K2_per_mol_of_atoms": 1.8, "density_g_per_cm3": 4.21, "volume_Å3_per_atom": 32.18, "magnetic_order": "ferromagnetic", "kind_of_order_is_decided_in_this_method": true, "net_moment_μB_per_formula_unit": 4.14, "dimensions_of_bonding": 3, "is_polar": false, "nearest_neighbours_Å": {"Y–Y": 3.48, "Y–Sc": 3.52}, "neighbours": {"Y1": "9 Y (6 at 3.57 and 3 at 3.59 Å) and 3 Sc at 3.59 Å [anticuboctahedron]", "Y2": "10 Y (2 at 3.48, 4 at 3.57 and 4 at 3.64 Å) and 2 Sc at 3.52 Å [anticuboctahedron]", "Sc": "12 Y (6 at 3.52 and 6 at 3.59 Å) [anticuboctahedron]"}, "lowest_mixture_of_other_formulas": [{"formula": "Y", "share_of_atoms": 0.833}, {"formula": "Sc", "share_of_atoms": 0.167}], "energy_above_that_mixture_meV_per_atom": 20}, "notes_on_the_results": {"notes": ["The relaxed crystal is itself among the listed phases, one from OQMD."]}, "run_times": {"relaxation_and_ground_state": ["The learned potential PET-MAD, first guess at the structure, which DFT may not use (6 atoms): 13 s on 4 vCPUs (AMD EPYC).", "r²SCAN single point, 6 runs (6 atoms): from 13 s (7×7×7 k-mesh, light settings) to 60 s (640 k-points, spin-polarised) on 4 vCPUs (AMD EPYC), summing to 3.0 min.", "r²SCAN single point (12 atoms, 196 k-points, spin-polarised, light settings): 16 s on 16 vCPUs (AMD EPYC).", "r²SCAN relaxation, 4 runs (spin-polarised): from 14 s (6 atoms, 252 k-points, 5 steps) to 36 s (12 atoms, 320 k-points, 3 steps) on 16 vCPUs (AMD EPYC), summing to 1.8 min.", "r²SCAN single point, 6 runs (6 atoms, 7×7×7 k-mesh, spin-polarised, light settings): 2.1 to 5.7 min each on 4 vCPUs (AMD EPYC), summing to 18 min.", "r²SCAN single point, 3 runs (spin-polarised, light settings): from 37 s (12 atoms, 196 k-points) to 3.0 min (6 atoms, 7×7×7 k-mesh) on 16 vCPUs (AMD EPYC), summing to 4.6 min.", "r²SCAN single point, with its SCF unconverged (6 atoms, 7×7×7 k-mesh, spin-polarised, light settings): 6.4 min on 4 vCPUs (AMD EPYC).", "r²SCAN single point with band energies (6 atoms, 640 k-points, bands at 132 k-points, spin-polarised): 26 s on 16 vCPUs (AMD EPYC).", "Together these used 3.8 vCPU-hours."]}}